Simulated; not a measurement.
{"series": "Core levels of the products of the adsorption of the secondary amines on α-cristobalite SiO₂(101) with 4.9 single silanols per nm²", "what_changes": "the alkyl groups", "about": "These values are gathered from the members' own records, and the series may have further members that aren't given here. A pair of members is compared in the methods that have both. The methods disagree on it if two put it in opposite orders, each by more than any stated margin, and it's otherwise too close to tell if one is within that margin. Signs are counted likewise. A percentage is null where the mean size is within the margin. Agreement between methods doesn't show that they're right.", "quantities": [{"quantity": "N 1s binding energy from the clean face's vacuum level, in eV", "methods_and_checks": ["Plane-wave PAW DFT in VASP 6.6.1, as the difference of total energies with and without a core hole, corrected on a surface for the hole's periodic images. Each functional takes the same structure, which r²SCAN+rVV10 in our DFT code relaxed, mostly from a learned potential's proposal. Each element's binding energies are tied to one measured line, so the functionals' agreement on their size shows little, and it's their changes between members that test them. The runs have a frozen core, and on our test molecules r²SCAN's 2p shifts of Al, Si, P and S were on average 6 to 7% larger than all-electron PySCF's, by up to 0.6 eV, and some metals' were off by as large a share or more. A small shift whose initial- and final-state parts nearly cancel can be off by a larger one. A member with unlike atoms of an element gives the sort that its note names. Unless the quantity names an element, that atom can be of another element from one member to the next, as the one that binds comes first. Outside metals each face has its own zero, its vacuum level, so a change of binding energy between faces includes that of their potentials, and spectra wouldn't show it as it stands. Members can differ in their site and coverage, and their own records have the known errors."], "members": [{"member": "HNEtMe", "note": "1s of N in C3H10N (which has no bond to the surface), bonded to 2 H and 2 C; its sort is unchecked against measurements", "r²SCAN": 406.84, "HSE06": 406.94, "PBEsol": 406.84}, {"member": "HNEt2", "note": "1s of N in C4H12N (which has no bond to the surface), bonded to 2 H and 2 C; its sort is unchecked against measurements", "r²SCAN": 406.73, "HSE06": 406.83, "PBEsol": 406.73}], "agreement": {"margin": 0.1, "all methods": {"on_each_member's_sign": {"agree": 2, "disagree": 0}, "on_each_pair's_order": {"agree": 1, "disagree": 0}}, "HSE06 against r²SCAN": {"on_each_member's_sign": {"agree": 2, "disagree": 0}, "on_each_pair's_order": {"agree": 1, "disagree": 0}, "mean_difference": 0.1, "mean_absolute_difference_as_percent_of_the_mean_size": 0.0, "mean_absolute_difference_in_changes_between_members_as_percent_of_their_mean_size": 0.0}, "PBEsol against r²SCAN": {"on_each_member's_sign": {"agree": 2, "disagree": 0}, "on_each_pair's_order": {"agree": 1, "disagree": 0}, "mean_difference": 0.0, "mean_absolute_difference_as_percent_of_the_mean_size": 0.0, "mean_absolute_difference_in_changes_between_members_as_percent_of_their_mean_size": 0.0}}}, {"quantity": "shift of the named atom's line from the free molecule's, in eV", "methods_and_checks": ["Plane-wave PAW DFT in VASP 6.6.1, as the difference of total energies with and without a core hole, corrected on a surface for the hole's periodic images. Each functional takes the same structure, which r²SCAN+rVV10 in our DFT code relaxed, mostly from a learned potential's proposal. Each element's binding energies are tied to one measured line, so the functionals' agreement on their size shows little, and it's their changes between members that test them. The runs have a frozen core, and on our test molecules r²SCAN's 2p shifts of Al, Si, P and S were on average 6 to 7% larger than all-electron PySCF's, by up to 0.6 eV, and some metals' were off by as large a share or more. A small shift whose initial- and final-state parts nearly cancel can be off by a larger one. A member with unlike atoms of an element gives the sort that its note names. Unless the quantity names an element, that atom can be of another element from one member to the next, as the one that binds comes first. Outside metals each face has its own zero, its vacuum level, so a change of binding energy between faces includes that of their potentials, and spectra wouldn't show it as it stands. Members can differ in their site and coverage, and their own records have the known errors."], "members": [{"member": "HNEtMe", "note": "1s of N in C3H10N (which has no bond to the surface), bonded to 2 H and 2 C; counted from free HNEtMe's N bonded to H and 2 C; its sort is unchecked against measurements", "r²SCAN": 2.2, "HSE06": 2.29, "PBEsol": 2.1}, {"member": "HNEt2", "note": "1s of N in C4H12N (which has no bond to the surface), bonded to 2 H and 2 C; counted from free HNEt2's N bonded to H and 2 C; its sort is unchecked against measurements", "r²SCAN": 2.29, "HSE06": 2.36, "PBEsol": 2.19}], "agreement": {"margin": 0.1, "all methods": {"on_each_member's_sign": {"agree": 2, "disagree": 0}, "on_each_pair's_order": {"agree": 0, "disagree": 0, "too_close_to_tell": 1}}, "HSE06 against r²SCAN": {"on_each_member's_sign": {"agree": 2, "disagree": 0}, "on_each_pair's_order": {"agree": 0, "disagree": 0, "too_close_to_tell": 1}, "mean_difference": 0.08, "mean_absolute_difference_as_percent_of_the_mean_size": 3.6, "mean_absolute_difference_in_changes_between_members_as_percent_of_their_mean_size": null}, "PBEsol against r²SCAN": {"on_each_member's_sign": {"agree": 2, "disagree": 0}, "on_each_pair's_order": {"agree": 0, "disagree": 0, "too_close_to_tell": 1}, "mean_difference": -0.1, "mean_absolute_difference_as_percent_of_the_mean_size": 4.5, "mean_absolute_difference_in_changes_between_members_as_percent_of_their_mean_size": null}}}, {"quantity": "C 1s binding energy from the clean face's vacuum level, in eV", "methods_and_checks": ["Plane-wave PAW DFT in VASP 6.6.1, as the difference of total energies with and without a core hole, corrected on a surface for the hole's periodic images. Each functional takes the same structure, which r²SCAN+rVV10 in our DFT code relaxed, mostly from a learned potential's proposal. Each element's binding energies are tied to one measured line, so the functionals' agreement on their size shows little, and it's their changes between members that test them. The runs have a frozen core, and on our test molecules r²SCAN's 2p shifts of Al, Si, P and S were on average 6 to 7% larger than all-electron PySCF's, by up to 0.6 eV, and some metals' were off by as large a share or more. A small shift whose initial- and final-state parts nearly cancel can be off by a larger one. A member with unlike atoms of an element gives the sort that its note names. Unless the quantity names an element, that atom can be of another element from one member to the next, as the one that binds comes first. Outside metals each face has its own zero, its vacuum level, so a change of binding energy between faces includes that of their potentials, and spectra wouldn't show it as it stands. Members can differ in their site and coverage, and their own records have the known errors."], "members": [{"member": "HNEtMe", "note": "1s of C in C3H10N (which has no bond to the surface), bonded to 2 H, N and C; its sort is unchecked against measurements", "r²SCAN": 292.11, "HSE06": 292.17, "PBEsol": 292.07}, {"member": "HNEt2", "note": "1s of C in C4H12N (which has no bond to the surface), bonded to 2 H, N and C; its sort is unchecked against measurements", "r²SCAN": 292.02, "HSE06": 292.08, "PBEsol": 291.98}], "agreement": {"margin": 0.1, "all methods": {"on_each_member's_sign": {"agree": 2, "disagree": 0}, "on_each_pair's_order": {"agree": 0, "disagree": 0, "too_close_to_tell": 1}}, "HSE06 against r²SCAN": {"on_each_member's_sign": {"agree": 2, "disagree": 0}, "on_each_pair's_order": {"agree": 0, "disagree": 0, "too_close_to_tell": 1}, "mean_difference": 0.06, "mean_absolute_difference_as_percent_of_the_mean_size": 0.0, "mean_absolute_difference_in_changes_between_members_as_percent_of_their_mean_size": null}, "PBEsol against r²SCAN": {"on_each_member's_sign": {"agree": 2, "disagree": 0}, "on_each_pair's_order": {"agree": 0, "disagree": 0, "too_close_to_tell": 1}, "mean_difference": -0.04, "mean_absolute_difference_as_percent_of_the_mean_size": 0.0, "mean_absolute_difference_in_changes_between_members_as_percent_of_their_mean_size": null}}}, {"quantity": "shift from the substrate's own line, of a surface atom that the species has changed, in eV", "methods_and_checks": ["Plane-wave PAW DFT in VASP 6.6.1, as the difference of total energies with and without a core hole, corrected on a surface for the hole's periodic images. Each functional takes the same structure, which r²SCAN+rVV10 in our DFT code relaxed, mostly from a learned potential's proposal. Each element's binding energies are tied to one measured line, so the functionals' agreement on their size shows little, and it's their changes between members that test them. The runs have a frozen core, and on our test molecules r²SCAN's 2p shifts of Al, Si, P and S were on average 6 to 7% larger than all-electron PySCF's, by up to 0.6 eV, and some metals' were off by as large a share or more. A small shift whose initial- and final-state parts nearly cancel can be off by a larger one. A member with unlike atoms of an element gives the sort that its note names. Unless the quantity names an element, that atom can be of another element from one member to the next, as the one that binds comes first. Outside metals each face has its own zero, its vacuum level, so a change of binding energy between faces includes that of their potentials, and spectra wouldn't show it as it stands. Members can differ in their site and coverage, and their own records have the known errors."], "members": [{"member": "HNEtMe", "note": "1s of surface O bonded to Si; its sort is unchecked against measurements", "r²SCAN": -2.16, "HSE06": -2.21, "PBEsol": -2.01}, {"member": "HNEt2", "note": "1s of surface O bonded to Si; its sort is unchecked against measurements", "r²SCAN": -2.24, "HSE06": -2.28, "PBEsol": -2.08}], "agreement": {"margin": 0.1, "all methods": {"on_each_member's_sign": {"agree": 2, "disagree": 0}, "on_each_pair's_order": {"agree": 0, "disagree": 0, "too_close_to_tell": 1}}, "HSE06 against r²SCAN": {"on_each_member's_sign": {"agree": 2, "disagree": 0}, "on_each_pair's_order": {"agree": 0, "disagree": 0, "too_close_to_tell": 1}, "mean_difference": -0.045, "mean_absolute_difference_as_percent_of_the_mean_size": 2.0, "mean_absolute_difference_in_changes_between_members_as_percent_of_their_mean_size": null}, "PBEsol against r²SCAN": {"on_each_member's_sign": {"agree": 2, "disagree": 0}, "on_each_pair's_order": {"agree": 0, "disagree": 0, "too_close_to_tell": 1}, "mean_difference": 0.155, "mean_absolute_difference_as_percent_of_the_mean_size": 7.0, "mean_absolute_difference_in_changes_between_members_as_percent_of_their_mean_size": null}}}]}